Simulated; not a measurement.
{"material": "amorphous SiO₂/largely crystalline HfO₂ with an oxide layer of 50% Nb and 50% Sc", "family": "dipole layers between amorphous silica and largely crystalline hafnia", "design": {"dopant": "Sc", "codopant": "Nb", "share": 50}, "added_cations_1e14_per_cm2": {"Nb": 3.63, "Sc": 3.63}, "method": "Learned potentials made this structure. NEP89 quenched the two films, and PET-MAD relaxed them, and then, with every mass set to 25 u, melted the middle of the stack at 5000 K, held it at 3200 K for 4.5 ps, cooled it to 1400 K in 9 ps and then to 100 K, and relaxed it. r²SCAN at 500 eV (PAW, Γ point, dipole correction) then relaxed it for up to 12 steps, towards 0.12 eV/Å. Atoms tagged 0 stayed where the potentials put them, and those tagged 2 moved as one body. The undoped stacks' and crystalline oxides' values were calculated beforehand in the DFT code, with the same PAW files. A threshold shift is the vacuum step of a blank, which is the same stack with a layer of HfO₂, less this stack's.", "check_against_measurements": "This method missed its check: for six elements, differences between mean shifts were 0.32 V off, where 0.25 was allowed and predicting no change gives 0.44. That supports a large change's direction, and not its size. The other quantities are unchecked. No measured shift was compared for Nb. Measured with Sc alone, in other stacks: −0.05 V for a whole film of its oxide, with fixed charge taken out (Adachi et al., ECS Transactions 11(4), 157, 2007).", "limits": "There is no silicon channel, gate metal or fixed charge, and the layer was put at the interface by hand. The potentials have no explicit long-range electrostatics. PET-MAD's energies favour large dipoles more than r²SCAN's do, so it probably exaggerates differences between layers. The slab's free faces can set its gap. The melt's height is fixed by an assumed volume for each oxide, which the added thickness mostly repeats.", "note": "This is one small glass. Its step scatters from glass to glass by 0.6 to 1.2 V, depending on the layer, so only the mean of many is a prediction. A state's shares are as the DFT code divides it among the atoms, and another division would give other shares.", "zero_of_the_shifts": "The blank only adds HfO₂ to HfO₂, which should shift nothing, yet its vacuum step lies 0.26 ± 0.05 V from that of the stack with no layer, for an unknown cause. So the zero of these shifts is unsure by about that much, and those from the blank were mostly more negative than the measured ones. This layer's mean shift is negative from the blank and positive from the stack with no layer, so the calculation doesn't show which way it moves a threshold.", "threshold_shift_of_all_cells_V": {"mean": -0.1, "standard_error": 0.065, "cells": 128, "mean_from_the_stack_with_no_layer": 0.164}, "r2SCAN": {"vacuum_step_hafnia_less_silica_eV": -1.081, "slab_gap_eV": 3.072, "highest_filled_state_shares": {"Si": 0.0, "O": 0.96, "Hf": 0.04, "Nb": 0.0, "Sc": 0.0}, "lowest_empty_state_shares": {"Si": 0.02, "O": 0.34, "Hf": 0.0, "Nb": 0.61, "Sc": 0.03}, "threshold_shift_V": -0.714, "largest_force_left_eV_per_angstrom": 0.058, "dopants": {"Nb": {"effective_coordination_number": 4.78, "oxygen_bond_angstrom": 1.921, "share_of_its_oxygens_on_Si": 0.26, "share_of_its_oxygens_on_Hf": 0.58}, "Sc": {"effective_coordination_number": 4.67, "oxygen_bond_angstrom": 2.049, "share_of_its_oxygens_on_Si": 0.25, "share_of_its_oxygens_on_Hf": 0.81}}, "Si_O_Si_bridges": 42, "oxygens_on_one_Si": 12, "O_O_bonds": 0}, "structure_from_the_learned_potentials": {"cell_angstrom": [10.5, 10.5, 29.0], "elements": "Si O O Si O O Si O O O O O O O O O O O Si Si O Si O O O O Si Si O O Si O O Si Si O Si O Si Si O O O O Si Si O O O O O O O Si Si O O O Si Si Si O O Si O O O Si O O O Si O O O O Hf O O O O Hf O O O O Hf O O O O O O Hf O Hf O O Hf O O O O Hf Hf Hf Hf Hf O Hf Hf Hf Hf O Hf Hf Hf O Hf O O O O Hf O Hf O O O O O O O O O O Hf O O Hf O Hf O O O O O Nb O O Sc O Nb O O O O Sc O O O O Nb O Nb Sc O Sc", "tags": "001001101000110110010000100110111011001001111000011011011100100101110101111211211112112222121222212212221121211121221122111221112212122211222112111111111111111111111111", "positions_angstrom": [[9.808, 4.388, 5.888], [6.827, 3.411, 7.682], [9.678, 6.767, 12.014], [0.954, 9.727, 6.336], [6.502, 7.398, 5.34], [4.881, 6.755, 9.762], [2.964, 4.516, 9.116], [2.878, 5.903, 8.244], [8.472, 7.712, 9.674], [0.759, 0.532, 5.35], [5.803, 4.938, 5.892], [9.678, 7.114, 7.343], [9.534, 5.372, 9.836], [4.438, 0.564, 11.359], [9.866, 4.404, 7.503], [2.996, 8.362, 9.006], [9.522, 1.346, 11.768], [4.779, 7.23, 7.177], [6.358, 0.833, 6.324], [8.668, 0.172, 10.992], [8.28, 4.0, 5.494], [10.03, 7.358, 5.78], [0.396, 3.266, 5.395], [7.738, 0.859, 7.222], [6.812, 4.428, 9.969], [0.888, 8.255, 5.654], [6.811, 3.658, 6.085], [9.63, 7.851, 10.812], [2.14, 9.838, 10.981], [4.859, 0.7, 7.04], [10.298, 4.15, 9.006], [5.178, 6.172, 12.268], [5.882, 2.408, 12.546], [3.263, 0.778, 7.474], [5.885, 3.458, 8.996], [3.381, 4.838, 10.669], [3.914, 7.117, 8.52], [10.159, 9.804, 7.358], [5.844, 1.375, 11.298], [6.037, 6.415, 6.535], [4.265, 3.652, 8.501], [8.97, 9.546, 14.979], [5.873, 2.081, 9.844], [1.421, 3.919, 9.14], [4.11, 6.249, 11.122], [0.844, 1.93, 6.2], [7.196, 6.24, 7.693], [6.655, 10.052, 5.342], [10.175, 5.834, 5.214], [2.067, 1.828, 11.43], [6.644, 3.779, 14.689], [2.39, 1.992, 6.763], [0.603, 7.921, 10.145], [2.984, 0.678, 10.667], [7.415, 8.677, 5.737], [9.247, 9.268, 11.541], [9.269, 3.086, 9.773], [3.124, 0.958, 9.085], [9.21, 0.554, 7.869], [8.287, 7.394, 8.112], [10.454, 10.204, 15.114], [6.299, 2.237, 5.479], [8.869, 8.301, 5.092], [2.141, 8.332, 10.398], [10.222, 1.77, 7.4], [8.384, 4.41, 12.077], [7.11, 0.36, 11.349], [8.369, 4.33, 10.482], [7.6, 8.695, 7.379], [9.002, 0.318, 9.435], [2.43, 9.941, 7.004], [6.022, 2.324, 14.189], [0.26, 2.487, 18.927], [2.336, 6.52, 16.279], [10.076, 0.847, 16.227], [6.302, 8.956, 23.896], [3.483, 2.158, 16.571], [0.804, 7.44, 17.947], [2.804, 8.958, 23.898], [9.724, 5.164, 20.261], [8.031, 10.118, 17.921], [2.214, 8.608, 16.909], [4.135, 5.232, 14.689], [4.549, 6.553, 21.894], [6.084, 5.433, 20.31], [8.253, 2.668, 16.769], [4.547, 2.555, 23.47], [9.8, 6.517, 23.855], [1.051, 9.277, 22.085], [2.801, 3.703, 23.908], [6.365, 10.471, 20.296], [6.298, 1.262, 23.841], [2.923, 0.11, 20.386], [2.801, 10.392, 22.365], [1.043, 1.307, 21.885], [6.303, 10.393, 22.368], [4.547, 1.302, 21.884], [7.538, 4.989, 18.17], [9.802, 10.397, 22.371], [9.802, 8.96, 23.903], [6.533, 9.374, 15.889], [4.552, 9.275, 22.079], [8.051, 1.306, 21.889], [4.552, 7.809, 23.475], [7.981, 6.153, 19.695], [7.779, 4.666, 16.28], [1.048, 2.555, 23.475], [1.277, 0.934, 19.579], [6.296, 3.704, 23.898], [0.789, 8.297, 19.763], [8.059, 9.468, 19.706], [8.002, 0.718, 16.263], [8.054, 7.809, 23.475], [10.061, 10.2, 20.223], [6.299, 5.143, 22.374], [2.799, 5.144, 22.38], [4.671, 7.569, 19.934], [5.44, 2.73, 19.664], [1.051, 7.811, 23.48], [9.799, 1.264, 23.846], [9.3, 7.778, 19.708], [4.614, 9.304, 18.702], [4.523, 6.345, 18.415], [9.801, 5.147, 22.381], [8.054, 6.555, 21.893], [0.29, 6.114, 16.37], [1.373, 9.794, 18.418], [6.756, 7.876, 19.623], [8.052, 4.029, 22.088], [8.055, 9.278, 22.082], [2.797, 4.696, 20.171], [2.801, 6.516, 23.851], [4.595, 2.126, 14.898], [2.797, 1.262, 23.836], [1.05, 4.03, 22.093], [6.304, 6.513, 23.846], [4.579, 4.4, 19.301], [7.99, 6.21, 14.12], [4.546, 4.026, 22.083], [8.049, 2.557, 23.475], [9.798, 3.706, 23.907], [4.682, 0.956, 19.638], [0.587, 0.598, 13.88], [1.047, 6.558, 21.897], [3.297, 10.453, 16.384], [4.164, 8.053, 16.373], [2.967, 1.829, 18.592], [5.024, 9.776, 16.917], [7.08, 1.195, 14.565], [4.174, 4.126, 17.24], [0.852, 4.305, 19.566], [9.647, 4.468, 15.479], [4.175, 5.957, 16.343], [0.242, 3.66, 13.063], [0.597, 4.666, 17.654], [2.887, 7.308, 11.411], [0.384, 6.358, 14.317], [7.822, 7.847, 15.451], [0.989, 9.035, 15.475], [8.866, 6.732, 16.632], [5.4, 1.051, 17.495], [2.706, 7.807, 20.026], [0.56, 1.942, 12.572], [6.172, 6.274, 15.858], [9.603, 5.449, 13.371], [10.454, 2.871, 16.824], [1.721, 2.591, 16.0], [5.957, 5.497, 13.867]]}, "structure_after_r2SCAN": {"cell_angstrom": [10.5, 10.5, 29.0], "elements": "Si O O Si O O Si O O O O O O O O O O O Si Si O Si O O O O Si Si O O Si O O Si Si O Si O Si Si O O O O Si Si O O O O O O O Si Si O O O Si Si Si O O Si O O O Si O O O Si O O O O Hf O O O O Hf O O O O Hf O O O O O O Hf O Hf O O Hf O O O O Hf Hf Hf Hf Hf O Hf Hf Hf Hf O Hf Hf Hf O Hf O O O O Hf O Hf O O O O O O O O O O Hf O O Hf O Hf O O O O O Nb O O Sc O Nb O O O O Sc O O O O Nb O Nb Sc O Sc", "tags": "001001101000110110010000100110111011001001111000011011011100100101110101111211211112112222121222212212221121211121221122111221112212122211222112111111111111111111111111", "positions_angstrom": [[9.808, 4.388, 5.888], [6.827, 3.411, 7.682], [9.669, 6.718, 12.036], [0.954, 9.727, 6.336], [6.502, 7.398, 5.34], [4.878, 6.746, 9.763], [2.965, 4.514, 9.112], [2.878, 5.903, 8.244], [8.475, 7.671, 9.679], [0.759, 0.532, 5.35], [5.803, 4.938, 5.892], [9.678, 7.114, 7.343], [9.553, 5.348, 9.845], [4.448, 0.513, 11.331], [9.866, 4.404, 7.503], [2.992, 8.353, 9.008], [9.536, 1.299, 11.76], [4.779, 7.23, 7.177], [6.358, 0.833, 6.324], [8.68, 0.127, 10.986], [8.28, 4.0, 5.494], [10.03, 7.358, 5.78], [0.396, 3.266, 5.395], [7.738, 0.859, 7.222], [6.828, 4.408, 9.978], [0.888, 8.255, 5.654], [6.811, 3.658, 6.085], [9.631, 7.792, 10.829], [2.129, 9.816, 10.969], [4.859, 0.7, 7.04], [10.306, 4.134, 9.0], [5.174, 6.126, 12.286], [5.916, 2.324, 12.553], [3.263, 0.778, 7.474], [5.889, 3.451, 9.001], [3.381, 4.834, 10.662], [3.914, 7.117, 8.52], [10.159, 9.804, 7.358], [5.854, 1.325, 11.28], [6.037, 6.415, 6.535], [4.265, 3.652, 8.501], [9.044, 9.422, 14.974], [5.872, 2.072, 9.846], [1.428, 3.908, 9.122], [4.117, 6.236, 11.13], [0.844, 1.93, 6.2], [7.196, 6.24, 7.693], [6.655, 10.052, 5.342], [10.175, 5.834, 5.214], [2.09, 1.8, 11.421], [6.696, 3.662, 14.684], [2.39, 1.992, 6.763], [0.605, 7.873, 10.158], [2.988, 0.645, 10.659], [7.415, 8.677, 5.737], [9.248, 9.222, 11.53], [9.279, 3.057, 9.744], [3.122, 0.949, 9.081], [9.21, 0.554, 7.869], [8.287, 7.394, 8.112], [10.519, 10.093, 15.112], [6.299, 2.237, 5.479], [8.869, 8.301, 5.092], [2.136, 8.305, 10.4], [10.222, 1.77, 7.4], [8.428, 4.334, 12.069], [7.112, 0.302, 11.31], [8.392, 4.293, 10.475], [7.6, 8.695, 7.379], [9.007, 0.291, 9.428], [2.43, 9.941, 7.004], [6.081, 2.206, 14.194], [0.41, 2.348, 18.905], [2.426, 6.399, 16.28], [10.142, 0.717, 16.241], [6.417, 8.754, 23.898], [3.561, 2.032, 16.581], [0.872, 7.341, 17.907], [2.919, 8.757, 23.9], [9.824, 4.969, 20.262], [8.113, 9.97, 17.934], [2.307, 8.499, 16.896], [4.204, 5.088, 14.717], [4.664, 6.352, 21.896], [6.231, 5.214, 20.318], [8.343, 2.55, 16.733], [4.662, 2.354, 23.472], [9.916, 6.316, 23.857], [1.166, 9.076, 22.087], [2.916, 3.502, 23.91], [6.465, 10.279, 20.303], [6.413, 1.061, 23.843], [3.025, -0.065, 20.386], [2.916, 10.191, 22.367], [1.158, 1.106, 21.887], [6.418, 10.192, 22.37], [4.662, 1.101, 21.886], [7.624, 4.87, 18.13], [9.917, 10.196, 22.373], [9.917, 8.759, 23.905], [6.618, 9.254, 15.877], [4.667, 9.074, 22.081], [8.166, 1.105, 21.891], [4.668, 7.608, 23.477], [8.091, 5.972, 19.704], [7.857, 4.535, 16.25], [1.163, 2.354, 23.477], [1.394, 0.783, 19.587], [6.411, 3.502, 23.9], [0.869, 8.165, 19.737], [8.156, 9.288, 19.71], [8.055, 0.59, 16.28], [8.169, 7.608, 23.478], [10.175, 10.027, 20.215], [6.414, 4.942, 22.376], [2.914, 4.943, 22.382], [4.752, 7.454, 19.945], [5.557, 2.557, 19.642], [1.166, 7.61, 23.482], [9.914, 1.063, 23.848], [9.407, 7.594, 19.717], [4.711, 9.168, 18.714], [4.638, 6.203, 18.442], [9.916, 4.946, 22.383], [8.169, 6.354, 21.895], [0.375, 6.007, 16.358], [1.486, 9.668, 18.404], [6.861, 7.696, 19.632], [8.167, 3.828, 22.09], [8.17, 9.077, 22.085], [2.923, 4.514, 20.172], [2.916, 6.315, 23.853], [4.658, 2.003, 14.902], [2.912, 1.06, 23.838], [1.165, 3.829, 22.095], [6.419, 6.312, 23.848], [4.712, 4.242, 19.307], [8.038, 6.064, 14.143], [4.661, 3.825, 22.085], [8.164, 2.356, 23.477], [9.913, 3.505, 23.909], [4.796, 0.79, 19.656], [0.613, 0.499, 13.863], [1.162, 6.357, 21.899], [3.408, 10.336, 16.383], [4.263, 7.92, 16.396], [3.097, 1.666, 18.599], [5.128, 9.65, 16.922], [7.146, 1.08, 14.569], [4.277, 3.984, 17.257], [0.974, 4.171, 19.554], [9.726, 4.366, 15.447], [4.268, 5.837, 16.366], [0.289, 3.57, 13.059], [0.651, 4.554, 17.645], [2.901, 7.301, 11.415], [0.454, 6.27, 14.288], [7.891, 7.72, 15.44], [1.09, 8.95, 15.46], [8.953, 6.628, 16.608], [5.566, 0.904, 17.479], [2.782, 7.633, 20.003], [0.589, 1.857, 12.573], [6.236, 6.16, 15.846], [9.66, 5.351, 13.377], [10.532, 2.747, 16.829], [1.806, 2.468, 16.008], [5.994, 5.38, 13.854]]}, "run_times": ["melt and quench of 2 cells with the learned potential PET-MAD, 64 runs (168 atoms): 2,104 to 5,550 s each on 4 vCPUs (AMD EPYC, Intel Xeon).", "r²SCAN relaxation, 128 runs (168 atoms): 101 to 1,248 s each on 16 vCPUs (AMD EPYC, Intel Xeon).", "HSE06 single point, 4 runs (168 atoms): 422 to 907 s each on 16 vCPUs (AMD EPYC, Intel Xeon)."]}